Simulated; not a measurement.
{"material": "amorphous SiO₂/largely crystalline HfO₂ with an oxide layer of 50% B and 50% Pa, at 3.6×10¹⁴ cations/cm²", "family": "thinner and thicker dipole layers between amorphous silica and largely crystalline hafnia", "design": {"dopant": "Pa", "codopant": "B", "share": 50, "cations": 4}, "added_cations_1e14_per_cm2": {"B": 1.81, "Pa": 1.81}, "method": "Learned potentials made this structure. NEP89 quenched the two films, and PET-MAD relaxed them, and then, with every mass set to 25 u, melted the middle of the stack at 5000 K, held it at 3200 K for 4.5 ps, cooled it to 1400 K in 9 ps and then to 100 K, and relaxed it. r²SCAN at 500 eV (PAW, Γ point, dipole correction) then relaxed it for up to 12 steps, towards 0.12 eV/Å. Atoms tagged 0 stayed where the potentials put them, and those tagged 2 moved as one body. The undoped stacks' and crystalline oxides' values were calculated beforehand in the DFT code, with the same PAW files. A threshold shift is the vacuum step of a blank, which is the same stack with a layer of HfO₂, less this stack's. The blank's layer has as many cations as this one. What HSE06 adds to the blank is taken from a blank with eight. No cell was tested for whether bonds still join the silica to the hafnia.", "check_against_measurements": "At this dose the method failed its check. With La, Al and Y, mean shifts from the blank were 0.165 V off, where predicting no shift gives 0.166, though the three came out in the measured order. From the stack with no layer, which wasn't the check's zero, they were 0.05 V off. The measured values were interpolated or scaled from other doses, and the other elements and quantities are unchecked at this one. No measured shift was compared for B. No measured shift was compared for Pa.", "limits": "There is no silicon channel, gate metal or fixed charge, and the layer was put at the interface by hand. The potentials have no explicit long-range electrostatics. PET-MAD's energies favour large dipoles more than r²SCAN's do, so it probably exaggerates differences between layers. The slab's free faces can set its gap. The melt's height is fixed by an assumed volume for each oxide, which the added thickness mostly repeats.", "note": "This is one small glass. Its step scatters from glass to glass by 0.6 to 1.2 V, depending on the layer, so only the mean of many is a prediction. A state's shares are as the DFT code divides it among the atoms, and another division would give other shares.", "zero_of_the_shifts": "The blank only adds HfO₂ to HfO₂, which should shift nothing, yet its vacuum step lies 0.21 ± 0.05 V from that of the stack with no layer, for an unknown cause. So the zero of these shifts is unsure by about that much, and those from the blank were mostly more negative than the measured ones.", "threshold_shift_of_all_cells_V": {"mean": -0.231, "standard_error": 0.065, "cells": 126, "mean_from_the_stack_with_no_layer": -0.014}, "r2SCAN": {"vacuum_step_hafnia_less_silica_eV": -0.746, "slab_gap_eV": 2.601, "highest_filled_state_shares": {"O": 0.95, "Si": 0.0, "Hf": 0.05, "Pa": 0.0, "B": 0.0}, "lowest_empty_state_shares": {"O": 0.15, "Si": 0.0, "Hf": 0.01, "Pa": 0.83, "B": 0.01}, "threshold_shift_V": -0.242, "largest_force_left_eV_per_angstrom": 0.106, "dopants": {"B": {"effective_coordination_number": 2.94, "oxygen_bond_angstrom": 1.375, "share_of_its_oxygens_on_Si": 0.5, "share_of_its_oxygens_on_Hf": 0.5}, "Pa": {"effective_coordination_number": 5.37, "oxygen_bond_angstrom": 2.182, "share_of_its_oxygens_on_Si": 0.42, "share_of_its_oxygens_on_Hf": 0.58}}, "Si_O_Si_bridges": 42, "oxygens_on_one_Si": 12, "O_O_bonds": 0}, "structure_from_the_learned_potentials": {"cell_angstrom": [10.5, 10.5, 28.0], "elements": "O O O O O O Si O O O O Si O Si O O O O O O Si Si O O O Si O O Si Si O O Si O O O Si Si O O O Si O Si O Si O O O O O Si Si Si O O Si Si O Si O Si O Si O O O Si O O O Si O O O Hf O O O Hf Hf Hf O O O Hf Hf O O O O O O O O O O O Hf O O Hf O Hf O Hf O O Hf Hf O O Hf O O Hf Hf Hf O O O O O Hf Hf Hf O O O O O O Hf O O O Hf Hf O O Hf Hf O O Pa O B Pa O O O O O B O O", "tags": "100011010110110101000100011010111101001101001011100110001101101100100010121122221211212212122221111112212112212121122112222121111212211211122212111111111111", "positions_angstrom": [[9.264, 3.674, 14.052], [0.661, 9.747, 8.218], [6.392, 0.08, 5.953], [7.056, 6.276, 7.842], [0.706, 0.845, 13.101], [6.666, 4.334, 9.753], [3.548, 4.322, 8.464], [2.839, 0.051, 12.55], [1.014, 5.761, 5.595], [1.93, 9.045, 10.614], [6.131, 8.456, 12.933], [2.032, 4.522, 5.894], [4.936, 6.419, 11.679], [7.526, 8.904, 9.631], [0.21, 8.219, 6.1], [8.656, 1.942, 9.433], [8.786, 9.761, 6.942], [3.584, 5.358, 9.693], [6.623, 9.384, 8.367], [3.448, 2.837, 9.112], [7.683, 5.137, 8.773], [5.557, 7.891, 11.547], [4.848, 4.446, 7.495], [6.923, 8.059, 6.017], [3.56, 4.6, 5.242], [9.809, 6.898, 9.386], [4.808, 3.842, 11.514], [0.083, 6.417, 8.006], [1.572, 10.207, 9.522], [8.781, 2.547, 7.967], [8.959, 8.28, 9.175], [2.664, 5.12, 12.203], [3.103, 9.153, 11.764], [4.505, 8.993, 10.979], [0.452, 0.403, 5.839], [9.137, 1.401, 11.875], [10.4, 6.648, 6.396], [6.131, 1.59, 6.52], [7.215, 4.302, 12.426], [0.914, 6.997, 13.227], [1.228, 3.154, 5.445], [8.242, 4.824, 13.534], [7.602, 1.926, 7.079], [0.953, 1.858, 6.406], [0.137, 7.034, 10.767], [5.069, 4.354, 5.888], [8.755, 5.756, 9.786], [6.762, 7.772, 10.47], [6.682, 2.073, 11.139], [2.431, 1.623, 7.015], [10.278, 2.245, 7.46], [0.256, 1.587, 11.728], [8.016, 1.271, 10.739], [3.51, 1.493, 8.207], [5.62, 2.829, 5.568], [5.017, 1.381, 7.673], [10.117, 7.217, 12.308], [6.368, 3.661, 11.211], [8.871, 6.285, 5.91], [3.964, 5.204, 11.273], [0.79, 0.876, 10.351], [7.275, 6.494, 6.251], [9.254, 5.861, 12.751], [7.471, 6.602, 15.973], [2.263, 4.556, 7.506], [8.531, 4.134, 7.835], [7.69, 10.198, 10.602], [10.399, 9.663, 6.772], [6.222, 5.468, 5.496], [3.064, 0.186, 9.016], [10.161, 0.713, 15.764], [7.186, 9.444, 6.832], [5.948, 9.386, 17.346], [4.015, 10.247, 22.746], [8.746, 9.487, 17.648], [7.747, 9.179, 13.715], [9.251, 2.601, 20.744], [7.511, 7.807, 22.7], [7.517, 10.25, 22.749], [5.762, 3.848, 22.328], [5.996, 2.738, 18.587], [7.514, 1.19, 21.223], [8.302, 2.24, 16.785], [5.675, 1.322, 17.102], [4.012, 2.554, 22.696], [0.958, 9.993, 16.517], [4.017, 6.435, 21.223], [9.264, 0.071, 20.935], [2.35, 6.716, 16.985], [4.011, 4.998, 22.754], [1.716, 9.765, 14.528], [2.257, 2.594, 20.743], [0.517, 4.994, 22.758], [9.259, 7.848, 20.743], [5.766, 0.072, 20.931], [7.604, 3.902, 18.929], [7.499, 5.436, 14.837], [6.108, 6.625, 16.853], [2.026, 2.426, 18.525], [7.571, 7.132, 19.109], [2.698, 4.129, 17.938], [5.766, 9.1, 22.321], [5.76, 2.598, 20.74], [3.946, 5.322, 17.083], [7.512, 4.999, 22.758], [9.087, 2.669, 18.666], [0.153, 3.268, 17.45], [0.507, 2.552, 22.699], [9.261, 3.849, 22.333], [5.752, 7.83, 18.578], [5.766, 5.319, 20.939], [3.975, 1.553, 19.059], [7.514, 6.438, 21.228], [4.154, 6.531, 18.889], [7.711, 7.984, 15.195], [2.268, 9.097, 22.321], [0.518, 6.432, 21.226], [7.481, 0.306, 16.824], [0.645, 3.144, 11.818], [2.273, 7.844, 20.736], [7.506, 2.556, 22.701], [4.021, 7.805, 22.694], [9.265, 5.322, 20.946], [2.302, 7.9, 18.598], [4.014, 1.186, 21.221], [10.011, 2.636, 15.689], [0.548, 6.756, 19.122], [4.003, 9.13, 19.015], [0.358, 1.502, 19.2], [0.522, 7.803, 22.693], [2.946, 9.078, 16.645], [2.265, 5.316, 20.936], [9.265, 9.101, 22.326], [0.237, 7.998, 15.96], [0.267, 5.7, 15.377], [0.515, 10.244, 22.752], [9.413, 7.903, 18.606], [4.165, 0.036, 17.598], [1.31, 3.142, 14.768], [2.262, 0.068, 20.932], [0.513, 1.184, 21.226], [2.263, 3.848, 22.329], [0.778, 9.188, 18.371], [5.766, 7.847, 20.736], [1.032, 4.565, 13.416], [9.301, 8.555, 12.603], [1.764, 0.065, 13.423], [2.458, 7.467, 14.882], [8.983, 6.565, 16.81], [7.458, 0.222, 14.85], [5.348, 4.012, 17.31], [7.553, 1.256, 19.048], [3.531, 5.712, 15.052], [10.197, 6.732, 16.004], [2.302, 0.996, 17.11], [3.203, 8.081, 12.989]]}, "structure_after_r2SCAN": {"cell_angstrom": [10.5, 10.5, 28.0], "elements": "O O O O O O Si O O O O Si O Si O O O O O O Si Si O O O Si O O Si Si O O Si O O O Si Si O O O Si O Si O Si O O O O O Si Si Si O O Si Si O Si O Si O Si O O O Si O O O Si O O O Hf O O O Hf Hf Hf O O O Hf Hf O O O O O O O O O O O Hf O O Hf O Hf O Hf O O Hf Hf O O Hf O O Hf Hf Hf O O O O O Hf Hf Hf O O O O O O Hf O O O Hf Hf O O Hf Hf O O Pa O B Pa O O O O O B O O", "tags": "100011010110110101000100011010111101001101001011100110001101101100100010121122221211212212122221111112212112212121122112222121111212211211122212111111111111", "positions_angstrom": [[9.401, 3.732, 13.934], [0.661, 9.747, 8.218], [6.392, 0.08, 5.953], [7.056, 6.276, 7.842], [0.862, 0.904, 13.021], [6.677, 4.305, 9.734], [3.548, 4.322, 8.464], [2.958, 0.071, 12.4], [1.014, 5.761, 5.595], [1.944, 9.014, 10.569], [6.181, 8.583, 12.852], [2.032, 4.522, 5.894], [5.067, 6.402, 11.66], [7.555, 8.902, 9.613], [0.21, 8.219, 6.1], [8.677, 1.948, 9.438], [8.786, 9.761, 6.942], [3.622, 5.353, 9.702], [6.623, 9.384, 8.367], [3.448, 2.837, 9.112], [7.683, 5.137, 8.773], [5.611, 7.904, 11.51], [4.848, 4.446, 7.495], [6.923, 8.059, 6.017], [3.56, 4.6, 5.242], [9.812, 6.891, 9.372], [4.863, 3.824, 11.515], [0.083, 6.417, 8.006], [1.58, 10.19, 9.499], [8.781, 2.547, 7.967], [8.984, 8.28, 9.149], [2.785, 5.158, 12.232], [3.173, 9.143, 11.652], [4.55, 8.936, 10.833], [0.452, 0.403, 5.839], [9.19, 1.344, 11.881], [10.4, 6.648, 6.396], [6.131, 1.59, 6.52], [7.301, 4.315, 12.369], [1.015, 7.014, 13.142], [1.228, 3.154, 5.445], [8.325, 4.857, 13.462], [7.602, 1.926, 7.079], [0.953, 1.858, 6.406], [0.195, 7.007, 10.713], [5.069, 4.354, 5.888], [8.753, 5.759, 9.788], [6.834, 7.753, 10.456], [6.731, 2.052, 11.171], [2.431, 1.623, 7.015], [10.278, 2.245, 7.46], [0.297, 1.587, 11.667], [8.061, 1.259, 10.743], [3.51, 1.493, 8.207], [5.62, 2.829, 5.568], [5.017, 1.381, 7.673], [10.219, 7.294, 12.25], [6.419, 3.638, 11.2], [8.871, 6.285, 5.91], [4.062, 5.21, 11.27], [0.79, 0.857, 10.302], [7.275, 6.494, 6.251], [9.298, 5.956, 12.7], [7.719, 6.66, 15.84], [2.263, 4.556, 7.506], [8.531, 4.134, 7.835], [7.724, 10.19, 10.59], [10.399, 9.663, 6.772], [6.222, 5.468, 5.496], [3.064, 0.186, 9.016], [10.456, 0.85, 15.68], [7.186, 9.444, 6.832], [6.308, 9.484, 17.248], [4.347, 10.328, 22.601], [9.147, 9.566, 17.446], [7.867, 9.258, 13.555], [9.584, 2.682, 20.599], [7.844, 7.888, 22.555], [7.849, 10.331, 22.604], [6.095, 3.929, 22.183], [6.322, 2.822, 18.43], [7.846, 1.271, 21.078], [8.586, 2.363, 16.656], [5.986, 1.4, 16.952], [4.345, 2.635, 22.55], [1.193, 10.081, 16.444], [4.35, 6.515, 21.077], [9.597, 0.151, 20.79], [2.622, 6.719, 16.875], [4.344, 5.078, 22.609], [1.911, 9.822, 14.436], [2.59, 2.675, 20.598], [0.85, 5.075, 22.613], [9.592, 7.929, 20.598], [6.099, 0.152, 20.786], [7.922, 3.99, 18.821], [7.618, 5.424, 14.79], [6.393, 6.747, 16.754], [2.355, 2.488, 18.383], [7.902, 7.235, 18.966], [3.083, 4.146, 17.743], [6.099, 9.18, 22.176], [6.092, 2.679, 20.595], [4.318, 5.418, 16.967], [7.845, 5.08, 22.613], [9.41, 2.778, 18.542], [0.483, 3.366, 17.319], [0.84, 2.633, 22.554], [9.594, 3.93, 22.188], [6.078, 7.928, 18.462], [6.098, 5.4, 20.793], [4.301, 1.613, 18.904], [7.846, 6.518, 21.083], [4.475, 6.607, 18.754], [7.968, 7.97, 14.953], [2.6, 9.177, 22.176], [0.85, 6.512, 21.081], [7.816, 0.398, 16.714], [0.617, 3.164, 11.642], [2.606, 7.924, 20.591], [7.839, 2.637, 22.556], [4.354, 7.886, 22.549], [9.598, 5.403, 20.801], [2.62, 7.952, 18.453], [4.346, 1.266, 21.076], [10.295, 2.759, 15.582], [0.857, 6.805, 18.968], [4.316, 9.206, 18.853], [0.679, 1.569, 19.044], [0.855, 7.883, 22.548], [3.2, 9.097, 16.508], [2.598, 5.397, 20.791], [9.597, 9.182, 22.181], [0.524, 8.004, 15.897], [0.509, 5.704, 15.251], [0.848, 10.324, 22.606], [9.75, 7.971, 18.467], [4.478, 0.11, 17.448], [1.485, 3.263, 14.495], [2.595, 0.149, 20.787], [0.846, 1.265, 21.08], [2.596, 3.929, 22.183], [1.099, 9.248, 18.296], [6.099, 7.928, 20.591], [1.004, 4.637, 13.166], [9.449, 8.661, 12.474], [1.92, 0.108, 13.32], [2.685, 7.515, 14.832], [9.226, 6.612, 16.649], [7.72, 0.261, 14.738], [5.733, 4.122, 17.155], [7.893, 1.338, 18.886], [4.012, 5.996, 14.972], [10.454, 6.748, 15.881], [2.6, 1.031, 16.983], [3.301, 8.084, 12.87]]}, "run_times": ["melt and quench of 2 cells with the learned potential PET-MAD, 64 runs (156 atoms): 2,902 to 4,770 s each on 4 vCPUs (AMD EPYC).", "r²SCAN relaxation, 127 runs (156 atoms): 248 to 3,036 s each on 16 vCPUs (AMD EPYC, Intel Xeon).", "HSE06 single point, 4 runs (156 atoms): 382 to 562 s each on 16 vCPUs (AMD EPYC)."]}